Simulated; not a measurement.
{"formula": "CrGeSbO6", "space_group": "P4_2nm", "property": "magnetic ground state among collinear orders", "method": {"name": "r²SCAN+U (U = 1 eV on Cr)", "program": "dft", "known_error": "On oxides and halides with a U in our tests, it told rightly whether a magnet has a net moment or is an antiferromagnet in 158 of 184, missed measured ordered moments by 0.3 μB on average, and gave an order to 10 of 11 that really have none. Its competing phases and elements may have used one too. Put on one zero, their energies agreed within 0.13 meV per atom in nine of ten, but about one magnetic run in fifty ended in another state."}, "notes": ["The moments are spins alone, and a site's is that within a sphere whose radius is about 0.4 of its atom's shortest bond.", "The values with spin–orbit coupling rest on a further run, with no atom moved and the spins started along c. All the others leave it out.", "In our tests on oxides, the gap in r²SCAN with a U missed measured ones by 0.5 eV on average, and was about as often too wide as too narrow."], "caution": "Some of these results are doubtful; see the notes after them.", "structure": {"cell": {"a": 4.536, "c": 8.993}, "sites": [["Cr", "2a", 0, 0, 0], ["Ge", "2a", 0, 0, 0.3327], ["Sb", "2a", 0, 0, 0.6668], ["O", "4c", 0.19, 0.19, 0.1725], ["O", "4c", 0.1914, 0.1914, 0.494], ["O", "4c", 0.2018, 0.2018, 0.8328]], "relaxed_in": "r²SCAN+U (U = 1 eV on Cr)", "starting_structure": "a calculated one from the Materials Project"}, "values": {"magnetic_order": "antiferromagnetic", "kind_of_order_is_decided_in_this_method": true, "net_moment_μB_per_formula_unit": 0.0, "site_moments_μB": {"Cr": [2.42, -2.42]}, "with_spin_orbit": {"sizes_of_spin_moments_μB": {"Cr": 2.42}}, "without_it_on_the_same_k_points": {"sizes_of_spin_moments_μB": {"Cr": 2.42}}, "list_of_orders": [{"order": "the ground state's order (spins opposed in half of the Cr–Cr pairs at 4.54 Å and half at 5.52 Å)", "energy_meV_per_magnetic_atom": -2.1}, {"order": "spins opposed in none of the Cr–Cr pairs at 4.54 Å and all at 5.52 Å", "energy_meV_per_magnetic_atom": -1.3}, {"order": "spins opposed in all of the Cr–Cr pairs at 4.54 Å and half at 5.52 Å", "energy_meV_per_magnetic_atom": -1.2}, {"order": "spins opposed in none of the Cr–Cr pairs at 4.54 Å and half at 5.52 Å", "energy_meV_per_magnetic_atom": -0.7}, {"order": "parallel spins", "energy_meV_per_magnetic_atom": 0}]}, "ground_state": {"method": "r²SCAN+U", "program": "dft", "energy_above_hull_meV_per_atom": 0}, "notes_on_the_results": {"notes": ["By their coarse meshes of k-points, the list's energies can be several meV off.", "Spins are opposed in half of the Cr–Cr pairs at 4.54 Å and in half at 5.52 Å. The spins form (100) layers 2.3 Å apart, two up and two down.", "This is the lowest state found from eight collinear starts. The list's distances and energies, per Cr, are from rougher runs with fewer k-points, on the structure relaxed from parallel spins. With the full k-points, and relaxed only where that promised a gain, this state lies 2.1 meV per Cr below parallel spins. Relaxing this order promised next to no gain, so its structure is the one to which the parallel start relaxed. The list leaves out the state without moments, which lies at +2787."]}}